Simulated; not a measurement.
{"material": "amorphous Ga₀.₉Zn₀.₁O₁.₄₅ on Si", "family": "amorphous insulators on silicon, germanium and other cubic channels", "design": {"channel": "Si", "host": "Ga", "guest": "Zn", "share": 0.1, "nitrogen": 0}, "what": "one periodic stack of amorphous Ga₀.₉Zn₀.₁O₁.₄₅ and Si(001), with two interfaces", "formula": "Ga50Zn6O97Si88", "method": "A stack is periodic, with two abrupt interfaces on Si(001), and has no native oxide, interlayer, hydrogen or fixed charge. The insulator has just enough extra anions to take the electrons of the faces' cut bonds. The insulator was melted and quenched between the faces by the learned potential PET-MAD, with every mass set to 25 u, under restraints that keep the channel whole, its back bonds free of anions, the anions apart and the film unpolarised. Then r²SCAN relaxed it for up to about eight steps at one k-point, with the channel's inner planes held, and lined up the two sides by the potentials at their atoms. The insulator's edges are medians over 6 cells of the glass alone, which PET-MAD quenched and r²SCAN relaxed. They are from PBE0 with 1/ε∞ of exact exchange, in one snapshot of PET-MAD's zero-point and 300 K vibrations. The channel's edges are HSE06's at r²SCAN's lattice, with the valence edge raised as spin–orbit coupling raises r²SCAN's. The code is our DFT code, but for the channel's lattice and spin–orbit shift and the glass's ε∞, which are VASP's.", "check_against_measurements": {"summary": "This method failed its check, against internal photoemission from one group on 12 channels and photoemission from seven groups on silicon. Between channels, a change in the insulator's conduction edge over the channel's valence edge was 0.68 eV off (root mean square), where 0.5 was allowed and predicting no change gives 0.70. A change of insulator was 0.69 eV off for electrons, against 0.64, and 0.87 for holes, against 0.92. Without silica, both were about twice as far off as predicting no change. Against internal photoemission, the conduction edges of insulators other than silica lay 0.5 eV too low on silicon, on average, and 0.5 eV too high on germanium. Barriers for holes were 0.7 eV too high on average, and Al₂O₃'s and HfO₂'s on silicon 0.9 to 2.3 eV too high. Nine of the alloy channels weren't compared, SiGe among them. The channel's gap, which the barrier for electrons subtracts, is unchecked, as are the density, the permittivity and the bonds.", "properties": {}}, "caveats": ["The potential feels no long-range field, and it sets where the ions near the interface end up, and so the interface's dipole. Melting eight pairs again in r²SCAN moved their mean barriers by up to 0.7 eV, and the standard errors leave that out.", "A stack has a gap if r²SCAN gives it over 0.3 eV at its one k-point. The others are averaged in, and the mean is unsound if they are the majority.", "By our own rule, a cell is partly crystallised if its cations' strongest Bragg peak is over half a perfect crystal's. Glassy ones have 0.15 to 0.4 of it, and some lie between.", "The hybrid's gaps of these glasses can miss those of real films by about 2 eV either way. Silica's is 9.9 eV against a measured 8.9 (Afanas'ev and Stesmans, 2000)."], "this_stack": {"electron_barrier_ev": null, "hole_barrier_ev": null, "r2scan_gap_at_one_k_point_ev": 0.045}, "mean_of_all_stacks": {"electron_barrier_ev": null, "hole_barrier_ev": null, "percent_with_a_gap": 20.0}, "partly_crystallised": false, "strongest_bragg_peak_of_the_cations": 0.212, "mean_atom_of_the_channel_faces": {"bonds_to_insulator_anions": 2.0, "bonds_to_insulator_cations": 0.0, "bonds_along_the_face": 0.0, "share_with_under_four_bonds": 0.0}, "largest_force_left_ev_angstrom": 0.022, "quench_ps": 15.0, "structure_from_learned_potential": {"lattice_angstrom": [[10.88, 0.0, 0.0], [0.0, 10.88, 0.0], [0.0, 0.0, 31.979]], "sites_fractional": [["Si", 0.0343, 0.0115, 0.4299], ["Si", 0.238, 0.2277, 0.4311], ["Si", 0.9915, 0.4943, 0.4211], ["Si", 0.2892, 0.7674, 0.4311], ["Si", 0.4919, 0.9807, 0.4245], ["Si", 0.7816, 0.281, 0.4355], ["Si", 0.5289, 0.5338, 0.4221], ["Si", 0.737, 0.7349, 0.4188], ["Si", 0.1356, 0.3735, 0.3853], ["Si", 0.3789, 0.1262, 0.3853], ["Si", 0.1369, 0.8704, 0.3862], ["Si", 0.3812, 0.6317, 0.3814], ["Si", 0.6341, 0.3751, 0.3872], ["Si", 0.8797, 0.1242, 0.3907], ["Si", 0.6267, 0.8768, 0.3794], ["Si", 0.8767, 0.624, 0.3782], ["Si", 0.0012, 0.2501, 0.3432], ["Si", 0.253, 0.0009, 0.3415], ["Si", 0.0067, 0.7543, 0.3409], ["Si", 0.253, 0.5018, 0.3414], ["Si", 0.5043, 0.2518, 0.343], ["Si", 0.7557, 0.0074, 0.3422], ["Si", 0.5013, 0.7535, 0.338], ["Si", 0.7492, 0.4965, 0.3394], ["Si", 0.125, 0.125, 0.2977], ["Si", 0.375, 0.375, 0.2977], ["Si", 0.125, 0.625, 0.2977], ["Si", 0.375, 0.875, 0.2977], ["Si", 0.625, 0.125, 0.2977], ["Si", 0.875, 0.375, 0.2977], ["Si", 0.625, 0.625, 0.2977], ["Si", 0.875, 0.875, 0.2977], ["Si", 0.0, 0.0, 0.2552], ["Si", 0.25, 0.25, 0.2552], ["Si", 0.0, 0.5, 0.2552], ["Si", 0.25, 0.75, 0.2552], ["Si", 0.5, 0.0, 0.2552], ["Si", 0.75, 0.25, 0.2552], ["Si", 0.5, 0.5, 0.2552], ["Si", 0.75, 0.75, 0.2552], ["Si", 0.125, 0.375, 0.2126], ["Si", 0.375, 0.125, 0.2126], ["Si", 0.125, 0.875, 0.2126], ["Si", 0.375, 0.625, 0.2126], ["Si", 0.625, 0.375, 0.2126], ["Si", 0.875, 0.125, 0.2126], ["Si", 0.625, 0.875, 0.2126], ["Si", 0.875, 0.625, 0.2126], ["Si", 0.0, 0.25, 0.1701], ["Si", 0.25, 0.0, 0.1701], ["Si", 0.0, 0.75, 0.1701], ["Si", 0.25, 0.5, 0.1701], ["Si", 0.5, 0.25, 0.1701], ["Si", 0.75, 0.0, 0.1701], ["Si", 0.5, 0.75, 0.1701], ["Si", 0.75, 0.5, 0.1701], ["Si", 0.125, 0.125, 0.1276], ["Si", 0.375, 0.375, 0.1276], ["Si", 0.125, 0.625, 0.1276], ["Si", 0.375, 0.875, 0.1276], ["Si", 0.625, 0.125, 0.1276], ["Si", 0.875, 0.375, 0.1276], ["Si", 0.625, 0.625, 0.1276], ["Si", 0.875, 0.875, 0.1276], ["Si", 0.0022, 0.0023, 0.0843], ["Si", 0.2479, 0.2476, 0.0834], ["Si", 0.0047, 0.4984, 0.0844], ["Si", 0.2537, 0.7438, 0.0839], ["Si", 0.4996, 0.9999, 0.0828], ["Si", 0.7495, 0.2498, 0.0835], ["Si", 0.5041, 0.4989, 0.084], ["Si", 0.7429, 0.7528, 0.086], ["Si", 0.1293, 0.3745, 0.0386], ["Si", 0.3685, 0.1201, 0.0394], ["Si", 0.1284, 0.8731, 0.0433], ["Si", 0.3814, 0.6189, 0.0394], ["Si", 0.6263, 0.3759, 0.0395], ["Si", 0.8806, 0.1299, 0.0404], ["Si", 0.6224, 0.8708, 0.0391], ["Si", 0.8667, 0.6232, 0.0472], ["Si", 0.9804, 0.2771, 0.9947], ["Si", 0.2667, 0.967, 0.9953], ["Si", 0.9733, 0.7665, 0.0082], ["Si", 0.284, 0.4703, 0.9956], ["Si", 0.4848, 0.2587, 0.9989], ["Si", 0.7763, 0.9776, 0.0018], ["Si", 0.4814, 0.7616, 0.9934], ["Si", 0.7727, 0.49, 0.9977], ["O", 0.2217, 0.9798, 0.8536], ["O", 0.3069, 0.2711, 0.5741], ["Ga", 0.7886, 0.7615, 0.8343], ["O", 0.223, 0.6769, 0.5999], ["Ga", 0.1213, 0.0975, 0.8213], ["O", 0.1496, 0.7612, 0.895], ["O", 0.3806, 0.0519, 0.5354], ["Ga", 0.7719, 0.5626, 0.5744], ["O", 0.4864, 0.0319, 0.8838], ["O", 0.7762, 0.0211, 0.6257], ["O", 0.8695, 0.7982, 0.8883], ["Ga", 0.6082, 0.9697, 0.774], ["O", 0.5319, 0.6, 0.7022], ["O", 0.8625, 0.8846, 0.5444], ["O", 0.8827, 0.8752, 0.9882], ["O", 0.7147, 0.7322, 0.5905], ["O", 0.0769, 0.6691, 0.6762], ["Ga", 0.5419, 0.386, 0.8567], ["O", 0.3031, 0.4451, 0.699], ["O", 0.0899, 0.7314, 0.5361], ["Ga", 0.833, 0.3512, 0.8136], ["O", 0.4621, 0.5957, 0.7832], ["Ga", 0.8237, 0.8659, 0.6011], ["O", 0.3712, 0.9873, 0.7105], ["O", 0.1219, 0.2504, 0.8488], ["Ga", 0.9116, 0.7138, 0.6819], ["O", 0.8756, 0.3832, 0.9889], ["O", 0.2614, 0.7121, 0.4761], ["O", 0.134, 0.4169, 0.62], ["Ga", 0.8475, 0.9502, 0.9101], ["O", 0.955, 0.7189, 0.8146], ["O", 0.4952, 0.1021, 0.6418], ["Ga", 0.1658, 0.4596, 0.7286], ["O", 0.006, 0.949, 0.4737], ["Ga", 0.2321, 0.0052, 0.6755], ["O", 0.2991, 0.7874, 0.7705], ["O", 0.9965, 0.0213, 0.8938], ["O", 0.5105, 0.305, 0.5198], ["O", 0.602, 0.4048, 0.7409], ["O", 0.9741, 0.2419, 0.6228], ["O", 0.8735, 0.2227, 0.8466], ["Ga", 0.6482, 0.2393, 0.7511], ["O", 0.7438, 0.742, 0.6766], ["Ga", 0.8772, 0.378, 0.7118], ["Ga", 0.5538, 0.7841, 0.5741], ["O", 0.4934, 0.7201, 0.6235], ["O", 0.3852, 0.3639, 0.9822], ["Ga", 0.3613, 0.6169, 0.8303], ["Ga", 0.1128, 0.2835, 0.6552], ["O", 0.6572, 0.2395, 0.5904], ["Ga", 0.0074, 0.5987, 0.5142], ["O", 0.7493, 0.9101, 0.8036], ["O", 0.8, 0.8046, 0.4573], ["Zn", 0.731, 0.7729, 0.7367], ["Ga", 0.9368, 0.6049, 0.7703], ["O", 0.7759, 0.2843, 0.6737], ["O", 0.7609, 0.2674, 0.4872], ["O", 0.5021, 0.353, 0.6545], ["Ga", 0.2677, 0.6969, 0.5339], ["Ga", 0.17, 0.7402, 0.722], ["O", 0.7383, 0.5559, 0.9547], ["Ga", 0.279, 0.9586, 0.5709], ["Zn", 0.3815, 0.2422, 0.6267], ["O", 0.9362, 0.566, 0.6035], ["Zn", 0.9944, 0.2104, 0.8938], ["O", 0.6388, 0.0774, 0.7257], ["O", 0.5533, 0.0279, 0.4681], ["O", 0.9657, 0.4573, 0.8056], ["Ga", 0.9814, 0.4005, 0.5916], ["Zn", 0.9199, 0.3605, 0.5053], ["O", 0.6289, 0.4958, 0.5437], ["O", 0.1109, 0.6052, 0.7537], ["O", 0.9581, 0.0869, 0.6978], ["O", 0.1286, 0.1266, 0.4379], ["O", 0.2174, 0.3708, 0.7767], ["Ga", 0.4784, 0.4773, 0.5176], ["O", 0.5646, 0.8292, 0.7448], ["Ga", 0.6227, 0.6451, 0.6546], ["Ga", 0.9808, 0.9708, 0.7374], ["O", 0.9545, 0.8091, 0.6305], ["O", 0.6773, 0.4256, 0.8227], ["Ga", 0.4671, 0.4344, 0.7039], ["Ga", 0.6243, 0.0785, 0.6059], ["Ga", 0.6739, 0.324, 0.5378], ["Ga", 0.538, 0.6717, 0.894], ["Ga", 0.1382, 0.9316, 0.9036], ["O", 0.5241, 0.7162, 0.9478], ["O", 0.3754, 0.8662, 0.9867], ["O", 0.0474, 0.355, 0.7042], ["Ga", 0.7641, 0.7772, 0.5114], ["O", 0.1987, 0.5618, 0.838], ["O", 0.24, 0.5336, 0.9521], ["O", 0.3892, 0.879, 0.4402], ["O", 0.2364, 0.1062, 0.7776], ["O", 0.9137, 0.8124, 0.7321], ["O", 0.7508, 0.6491, 0.7824], ["O", 0.8144, 0.2929, 0.7585], ["Ga", 0.335, 0.2496, 0.7752], ["O", 0.5892, 0.9572, 0.5694], ["O", 0.0555, 0.4411, 0.5362], ["O", 0.5919, 0.7871, 0.5163], ["O", 0.1432, 0.9187, 0.7193], ["O", 0.1226, 0.9876, 0.5596], ["O", 0.2836, 0.9177, 0.6289], ["O", 0.456, 0.4943, 0.4628], ["O", 0.46, 0.5263, 0.8707], ["Ga", 0.0267, 0.8973, 0.5266], ["Ga", 0.5243, 0.1418, 0.8405], ["O", 0.3194, 0.7283, 0.6936], ["Ga", 0.3867, 0.9242, 0.8547], ["O", 0.5527, 0.1775, 0.9641], ["O", 0.8314, 0.3852, 0.5599], ["O", 0.285, 0.2665, 0.4768], ["Ga", 0.5076, 0.9472, 0.5154], ["O", 0.4334, 0.2781, 0.8226], ["O", 0.8753, 0.5475, 0.7184], ["Ga", 0.3299, 0.7489, 0.6369], ["Ga", 0.116, 0.6214, 0.932], ["Zn", 0.236, 0.433, 0.5714], ["O", 1.0, 0.561, 0.8936], ["O", 0.4518, 0.2312, 0.734], ["O", 0.0255, 0.2338, 0.95], ["Ga", 0.4906, 0.0987, 0.6983], ["O", 0.0111, 0.6879, 0.968], ["O", 0.3423, 0.5442, 0.5428], ["O", 0.8985, 0.3852, 0.4429], ["O", 0.2348, 0.1695, 0.6616], ["O", 0.4155, 0.7586, 0.8605], ["O", 0.5972, 0.2475, 0.8818], ["O", 0.6388, 0.6303, 0.4352], ["O", 0.3767, 0.8223, 0.552], ["O", 0.6561, 0.1362, 0.8016], ["Ga", 0.6215, 0.1081, 0.918], ["Ga", 0.3662, 0.2169, 0.5237], ["O", 0.7415, 0.0159, 0.9527], ["O", 0.6857, 0.666, 0.8684], ["O", 0.737, 0.0355, 0.877], ["Ga", 0.6605, 0.3504, 0.6355], ["Ga", 0.8698, 0.1409, 0.6541], ["Ga", 0.6257, 0.5328, 0.7794], ["Ga", 0.439, 0.7147, 0.7371], ["Ga", 0.1243, 0.4059, 0.8238], ["Ga", 0.3115, 0.9554, 0.7636], ["O", 0.6971, 0.5123, 0.6276], ["O", 0.4505, 0.993, 0.8025], ["O", 0.2074, 0.9951, 0.9502], ["O", 0.0419, 0.5725, 0.4598], ["Ga", 0.0625, 0.6761, 0.6167], ["O", 0.8412, 0.6258, 0.5232], ["Zn", 0.8359, 0.6356, 0.9147], ["Ga", 0.8154, 0.0698, 0.8255], ["Ga", 0.0637, 0.6695, 0.854], ["O", 0.9773, 0.0358, 0.7945]]}, "structure_after_r2scan": {"lattice_angstrom": [[10.88, 0.0, 0.0], [0.0, 10.88, 0.0], [0.0, 0.0, 31.979]], "sites_fractional": [["Si", 0.0291, 0.0131, 0.4295], ["Si", 0.2324, 0.2284, 0.4307], ["Si", 0.987, 0.4927, 0.4209], ["Si", 0.2842, 0.7708, 0.4301], ["Si", 0.4882, 0.9819, 0.4243], ["Si", 0.7756, 0.2812, 0.4345], ["Si", 0.5251, 0.5356, 0.4217], ["Si", 0.7341, 0.7339, 0.4185], ["Si", 0.1331, 0.3746, 0.3854], ["Si", 0.3758, 0.1278, 0.3855], ["Si", 0.1328, 0.872, 0.3863], ["Si", 0.3777, 0.6336, 0.3815], ["Si", 0.6296, 0.376, 0.3871], ["Si", 0.8754, 0.1246, 0.3907], ["Si", 0.6247, 0.8779, 0.3798], ["Si", 0.8749, 0.6243, 0.3783], ["Si", 0.9998, 0.2497, 0.3433], ["Si", 0.2518, 0.0002, 0.3417], ["Si", 0.0057, 0.7536, 0.3408], ["Si", 0.2521, 0.5017, 0.3412], ["Si", 0.5026, 0.2512, 0.3427], ["Si", 0.7544, 0.0064, 0.3418], ["Si", 0.5005, 0.7534, 0.3382], ["Si", 0.7482, 0.4962, 0.3395], ["Si", 0.125, 0.125, 0.2977], ["Si", 0.375, 0.375, 0.2977], ["Si", 0.125, 0.625, 0.2977], ["Si", 0.375, 0.875, 0.2977], ["Si", 0.625, 0.125, 0.2977], ["Si", 0.875, 0.375, 0.2977], ["Si", 0.625, 0.625, 0.2977], ["Si", 0.875, 0.875, 0.2977], ["Si", 0.0, 0.0, 0.2552], ["Si", 0.25, 0.25, 0.2552], ["Si", 0.0, 0.5, 0.2552], ["Si", 0.25, 0.75, 0.2552], ["Si", 0.5, 0.0, 0.2552], ["Si", 0.75, 0.25, 0.2552], ["Si", 0.5, 0.5, 0.2552], ["Si", 0.75, 0.75, 0.2552], ["Si", 0.125, 0.375, 0.2126], ["Si", 0.375, 0.125, 0.2126], ["Si", 0.125, 0.875, 0.2126], ["Si", 0.375, 0.625, 0.2126], ["Si", 0.625, 0.375, 0.2126], ["Si", 0.875, 0.125, 0.2126], ["Si", 0.625, 0.875, 0.2126], ["Si", 0.875, 0.625, 0.2126], ["Si", 0.0, 0.25, 0.1701], ["Si", 0.25, 0.0, 0.1701], ["Si", 0.0, 0.75, 0.1701], ["Si", 0.25, 0.5, 0.1701], ["Si", 0.5, 0.25, 0.1701], ["Si", 0.75, 0.0, 0.1701], ["Si", 0.5, 0.75, 0.1701], ["Si", 0.75, 0.5, 0.1701], ["Si", 0.125, 0.125, 0.1276], ["Si", 0.375, 0.375, 0.1276], ["Si", 0.125, 0.625, 0.1276], ["Si", 0.375, 0.875, 0.1276], ["Si", 0.625, 0.125, 0.1276], ["Si", 0.875, 0.375, 0.1276], ["Si", 0.625, 0.625, 0.1276], ["Si", 0.875, 0.875, 0.1276], ["Si", 0.0009, 0.0023, 0.0843], ["Si", 0.2457, 0.2488, 0.0836], ["Si", 0.0031, 0.4993, 0.0845], ["Si", 0.2525, 0.7448, 0.0841], ["Si", 0.4966, 0.0014, 0.0833], ["Si", 0.7483, 0.2505, 0.0839], ["Si", 0.503, 0.5002, 0.0843], ["Si", 0.7422, 0.7526, 0.0862], ["Si", 0.1254, 0.3749, 0.0387], ["Si", 0.3631, 0.1192, 0.0398], ["Si", 0.125, 0.8711, 0.0428], ["Si", 0.3801, 0.621, 0.0397], ["Si", 0.6223, 0.3744, 0.0402], ["Si", 0.8773, 0.1296, 0.0407], ["Si", 0.618, 0.8707, 0.0401], ["Si", 0.8629, 0.621, 0.047], ["Si", 0.976, 0.276, 0.9957], ["Si", 0.2625, 0.9668, 0.9961], ["Si", 0.967, 0.7664, 0.0086], ["Si", 0.2811, 0.4724, 0.9976], ["Si", 0.4781, 0.2597, 0.0008], ["Si", 0.7698, 0.9777, 0.0036], ["Si", 0.4785, 0.7645, 0.9941], ["Si", 0.7666, 0.4862, 0.9987], ["O", 0.2093, 0.9835, 0.8552], ["O", 0.3039, 0.2733, 0.5744], ["Ga", 0.7738, 0.7624, 0.8349], ["O", 0.2118, 0.6751, 0.6006], ["Ga", 0.1112, 0.0984, 0.8222], ["O", 0.1357, 0.7639, 0.896], ["O", 0.3677, 0.0514, 0.5339], ["Ga", 0.76, 0.563, 0.5747], ["O", 0.4756, 0.0321, 0.8854], ["O", 0.7648, 0.0229, 0.6253], ["O", 0.835, 0.7879, 0.8915], ["Ga", 0.5996, 0.9734, 0.7756], ["O", 0.5211, 0.6061, 0.702], ["O", 0.8524, 0.8851, 0.5442], ["O", 0.8755, 0.8751, 0.9883], ["O", 0.703, 0.7347, 0.591], ["O", 0.067, 0.673, 0.6763], ["Ga", 0.5298, 0.3867, 0.8603], ["O", 0.2938, 0.4472, 0.7013], ["O", 0.0795, 0.7296, 0.5361], ["Ga", 0.8216, 0.3538, 0.8154], ["O", 0.4485, 0.6031, 0.7848], ["Ga", 0.8133, 0.8677, 0.6007], ["O", 0.3606, 0.9924, 0.7113], ["O", 0.1093, 0.2503, 0.8499], ["Ga", 0.901, 0.715, 0.6825], ["O", 0.8716, 0.3824, 0.9886], ["O", 0.2499, 0.7181, 0.4752], ["O", 0.124, 0.4136, 0.6199], ["Ga", 0.8317, 0.944, 0.9123], ["O", 0.9426, 0.719, 0.817], ["O", 0.4864, 0.105, 0.6433], ["Ga", 0.1549, 0.4616, 0.7302], ["O", 0.9985, 0.9524, 0.4739], ["Ga", 0.2233, 0.0056, 0.6756], ["O", 0.2863, 0.7929, 0.77], ["O", 0.9801, 0.0139, 0.8952], ["O", 0.5023, 0.3053, 0.5183], ["O", 0.5833, 0.4134, 0.7469], ["O", 0.9611, 0.2427, 0.6241], ["O", 0.8621, 0.2237, 0.8477], ["Ga", 0.6318, 0.2461, 0.7541], ["O", 0.7331, 0.7439, 0.6768], ["Ga", 0.8654, 0.381, 0.7128], ["Ga", 0.5423, 0.7864, 0.5738], ["O", 0.4821, 0.7219, 0.6232], ["O", 0.3809, 0.366, 0.9833], ["Ga", 0.3497, 0.6193, 0.8325], ["Ga", 0.1002, 0.2837, 0.6563], ["O", 0.6427, 0.2421, 0.5909], ["Ga", 0.9959, 0.5973, 0.5142], ["O", 0.7414, 0.9139, 0.8039], ["O", 0.7971, 0.8023, 0.4576], ["Zn", 0.7191, 0.7729, 0.7368], ["Ga", 0.9259, 0.608, 0.7711], ["O", 0.7643, 0.2879, 0.6745], ["O", 0.753, 0.2685, 0.4868], ["O", 0.4922, 0.3535, 0.6579], ["Ga", 0.2572, 0.6967, 0.5321], ["Ga", 0.1602, 0.7435, 0.7221], ["O", 0.7314, 0.5512, 0.9549], ["Ga", 0.2697, 0.9585, 0.5707], ["Zn", 0.3711, 0.2452, 0.6283], ["O", 0.9251, 0.5653, 0.6043], ["Zn", 0.9814, 0.2087, 0.8953], ["O", 0.63, 0.0822, 0.7276], ["O", 0.5482, 0.0299, 0.4684], ["O", 0.9552, 0.4587, 0.8063], ["Ga", 0.9698, 0.4003, 0.5922], ["Zn", 0.9096, 0.3586, 0.5053], ["O", 0.6171, 0.4963, 0.5442], ["O", 0.0998, 0.609, 0.754], ["O", 0.9413, 0.0875, 0.699], ["O", 0.1238, 0.1271, 0.4385], ["O", 0.2049, 0.3718, 0.7782], ["Ga", 0.4682, 0.4776, 0.5168], ["O", 0.5548, 0.8339, 0.7457], ["Ga", 0.612, 0.6487, 0.6543], ["Ga", 0.9694, 0.9718, 0.7383], ["O", 0.9421, 0.8084, 0.6302], ["O", 0.6676, 0.428, 0.827], ["Ga", 0.4585, 0.4426, 0.7063], ["Ga", 0.612, 0.0803, 0.6061], ["Ga", 0.6636, 0.325, 0.5376], ["Ga", 0.5248, 0.6782, 0.8943], ["Ga", 0.1267, 0.934, 0.9054], ["O", 0.5258, 0.7216, 0.9481], ["O", 0.3722, 0.8681, 0.9854], ["O", 0.0365, 0.3573, 0.7051], ["Ga", 0.7545, 0.7778, 0.5109], ["O", 0.1884, 0.5622, 0.8385], ["O", 0.2384, 0.5384, 0.954], ["O", 0.386, 0.8802, 0.4407], ["O", 0.2279, 0.1087, 0.7792], ["O", 0.903, 0.813, 0.7327], ["O", 0.7453, 0.6487, 0.7813], ["O", 0.7992, 0.3004, 0.7598], ["Ga", 0.3251, 0.2531, 0.7774], ["O", 0.5737, 0.9601, 0.5697], ["O", 0.0432, 0.4397, 0.537], ["O", 0.5832, 0.7896, 0.5164], ["O", 0.1305, 0.9215, 0.7184], ["O", 0.1119, 0.9834, 0.5606], ["O", 0.2761, 0.9186, 0.6289], ["O", 0.4484, 0.5002, 0.4624], ["O", 0.4468, 0.5275, 0.8728], ["Ga", 0.0172, 0.8962, 0.526], ["Ga", 0.5136, 0.1434, 0.8427], ["O", 0.3096, 0.7309, 0.6936], ["Ga", 0.3738, 0.9264, 0.8567], ["O", 0.5444, 0.1798, 0.9651], ["O", 0.8198, 0.3851, 0.5604], ["O", 0.2765, 0.2698, 0.4769], ["Ga", 0.4966, 0.9479, 0.5145], ["O", 0.4224, 0.2799, 0.8249], ["O", 0.8692, 0.5507, 0.7179], ["Ga", 0.3189, 0.749, 0.6369], ["Ga", 0.1156, 0.6238, 0.9333], ["Zn", 0.2255, 0.4325, 0.5712], ["O", 0.9995, 0.5585, 0.8955], ["O", 0.4439, 0.2299, 0.7372], ["O", 0.0198, 0.2313, 0.9506], ["Ga", 0.4828, 0.1015, 0.6997], ["O", 0.998, 0.6907, 0.9658], ["O", 0.3295, 0.5433, 0.5415], ["O", 0.8932, 0.3836, 0.4426], ["O", 0.223, 0.1701, 0.6616], ["O", 0.3909, 0.7608, 0.8638], ["O", 0.5877, 0.2473, 0.8838], ["O", 0.6353, 0.6308, 0.4356], ["O", 0.3656, 0.8212, 0.5516], ["O", 0.6444, 0.1391, 0.8035], ["Ga", 0.6112, 0.1073, 0.92], ["Ga", 0.3579, 0.2175, 0.5231], ["O", 0.7294, 0.0136, 0.9544], ["O", 0.6376, 0.6802, 0.8533], ["O", 0.7263, 0.0347, 0.8783], ["Ga", 0.6475, 0.3521, 0.6364], ["Ga", 0.8555, 0.1429, 0.6553], ["Ga", 0.6128, 0.5427, 0.7869], ["Ga", 0.4289, 0.7194, 0.7379], ["Ga", 0.1124, 0.406, 0.8256], ["Ga", 0.3041, 0.9601, 0.7647], ["O", 0.6836, 0.5139, 0.6278], ["O", 0.4404, 0.9927, 0.8041], ["O", 0.2003, 0.9959, 0.951], ["O", 0.0343, 0.5692, 0.4606], ["Ga", 0.0512, 0.6768, 0.6169], ["O", 0.8302, 0.6266, 0.5241], ["Zn", 0.8514, 0.6362, 0.925], ["Ga", 0.8049, 0.0705, 0.8274], ["Ga", 0.0546, 0.6684, 0.8551], ["O", 0.9679, 0.038, 0.7951]]}, "definitions": "The barrier for holes is the channel's valence edge less the insulator's, and that for electrons is the insulator's conduction edge less the channel's. By our own rule, the glass's valence edge passes over one filled level for every 20 anions, which in oxides usually puts it 0.2 to 0.7 eV under the highest, and with nitrogen can put it further. Its conduction edge passes over up to as many empty levels that are spread over fewer than ten atoms.", "notes_on_the_results": {"why_null": "Most of this design's stacks have no gap, so charge can cross their interfaces and pin the line-up. The mean barriers are left null, as are those of each stack with no gap."}, "run_times": ["r²SCAN and HSE06 on the channel's crystal in our DFT code (8 atoms): 26 s on 16 vCPUs (Intel Xeon).", "melt, quench and vibrations of the glass with PET-MAD, 6 runs (125 atoms): 3,439 to 6,053 s each on 4 vCPUs (AMD EPYC).", "r²SCAN relaxation of the glass in our DFT code, 6 runs (125 atoms): 181 to 2,548 s each on 16 vCPUs (AMD EPYC, Intel Xeon).", "levels of the glass in our DFT code, once with HSE06 and twice with dielectric-dependent PBE0, 6 runs (125 atoms): 420 to 865 s each on 16 vCPUs (AMD EPYC, Intel Xeon).", "melt and quench of the insulator on the channel with PET-MAD, 10 runs (241 atoms): 1,138 to 1,603 s each on 16 vCPUs (AMD EPYC).", "r²SCAN relaxation of the stack in our DFT code, 10 runs (241 atoms): 120 to 418 s each on 16 vCPUs (AMD EPYC, Intel Xeon)."]}